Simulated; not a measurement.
{"material": "amorphous Ge₄₂Sb₁₉Se₃₉", "family": "selector and phase-change alloys", "design": {"base": "Ge", "second": "Se", "second_percent": 39, "third": "Sb", "third_percent": 19, "fourth": null, "fourth_percent": 0}, "nominal_atomic_percent": {"Ge": 42.0, "Sb": 19.0, "Se": 39.0}, "method": "A learned potential (a NEP) cooled 6 melts of about 100 atoms (starting temperature 1200 K) at 0.7 K/ps, under 0.3 GPa, and another, PET-MAD, annealed them. r²SCAN+rVV10 then relaxed each glass's atoms and volume at 0 K. The melts were cooled under a load, which was chosen to bring six trial glasses near their measured densities. So fast a quench leaves more disorder than a real glass has, and the composition may really crystallise or unmix. VASP then calculated the cells in r²SCAN+rVV10 at one k-point, without spin. A cell counts as relaxed if no force is over 0.15 eV/Å. A learned potential proposes how the ions follow a strain or a field, and directions in which it slides are pinned. That can leave one cell's modulus a fifth too high. The moduli are Voigt's averages, an upper bound. Neighbours are counted within 0.4 Å of the sum of their covalent radii but not across four-membered rings, and their means are over the atoms. The mean bond length averages each kind of bond's median. The formation energy is from the elements' crystals and molecules, whose runs had their own cutoff and k-meshes, with no correction. The electrons' responses are plain r²SCAN's. The spectrum is of independent electrons on a finer mesh, with the empty bands raised by HSE06's shift. Tauc's line is fitted where α is 100,000 to 400,000 per cm. The index is at 1550 nm, from that spectrum alone. The index leaves out the defects' absorption, below the Tauc gap or under 0.25 eV in r²SCAN. A nearly gapless cell's index can be a fifth from the others'.", "check_against_measurements": {"summary": "Against measurements on chalcogenide films and glasses, this method's mean error, and its root-mean-square error in a change, were: density 3% low and 4% (32 cases, and 1 with no value); Young's modulus 14% low and 20% (32 cases); index 7% high and 11% (18 cases); dielectric constant κ 4% high and 24% (8 cases, and 2 with no value); Tauc gap 22% low and 29% (27 cases). Over amorphous materials of all sorts, they were 1% high and 2% for 50 bond lengths, and 1% high and 13% for 53 coordination numbers. Between like materials the Tauc gap did no better than predicting no change. There were too few cases to judge dielectric constant κ. No formation energy or thermal conductivity was compared.", "properties": {"density": {"bar": "met", "least_change_taken_as_resolved": "10%"}, "Young's modulus": {"bar": "missed, with an error in a change of 20%, against a bar of 13% and 44% for predicting no change", "least_change_taken_as_resolved": "22%"}, "refractive index": {"bar": "missed, with an error in a change of 11%, against a bar of 3.5% and 22% for predicting no change", "least_change_taken_as_resolved": "13%"}, "mean bond length": {"bar": "missed, with an error in a change of 2.7% among films, against a bar of 2% and 22% for predicting no change", "least_change_taken_as_resolved": "4%"}, "mean coordination number": {"bar": "missed, with an error in a change of 13% (15% among films), against a bar of 10% and 69% for predicting no change", "least_change_taken_as_resolved": "17%"}}, "failed": {"Tauc gap, between like materials": "an error in a change of 29%, against a bar of 9% and 24% for predicting no change"}}, "remarks": ["Tauc's line is fitted to the cells' mean r²SCAN spectrum of independent electrons, raised by that much, where α is 100,000 to 400,000 cm⁻¹."], "caution": "Some of these results are doubtful; see the notes after them.", "density_g_per_cm3": {"mean": 5.061, "standard_error": 0.026, "cells": 6}, "youngs_modulus_gpa": {"mean": 32.948, "standard_error": 1.139, "cells": 6}, "refractive_index": {"mean": 4.164, "standard_error": 0.079, "cells": 4}, "static_dielectric_constant": {"mean": 23.742, "standard_error": 1.929, "cells": 3}, "tauc_gap_ev": {"mean": 0.624, "standard_error": 0.05, "cells": 4}, "mean_coordination": {"mean": 3.067, "standard_error": 0.018, "cells": 6}, "mean_bond_length_angstrom": {"mean": 2.544, "standard_error": 0.002, "cells": 6}, "formation_energy_ev_per_atom": {"mean": -0.058, "standard_error": 0.003, "cells": 6}, "reuss_lower_bound_on_youngs_modulus_gpa": 31.246, "neighbours": {"Ge": {"Ge": {"number": 1.444, "median_distance_angstrom": 2.499}, "Sb": {"number": 0.611, "median_distance_angstrom": 2.711}, "Se": {"number": 1.714, "median_distance_angstrom": 2.432}}, "Sb": {"Ge": {"number": 1.351, "median_distance_angstrom": 2.711}, "Sb": {"number": 0.982, "median_distance_angstrom": 2.911}, "Se": {"number": 0.842, "median_distance_angstrom": 2.646}}, "Se": {"Ge": {"number": 1.846, "median_distance_angstrom": 2.432}, "Sb": {"number": 0.41, "median_distance_angstrom": 2.646}}}, "spectrum": {"note": "Near and below the gap it includes the defect states that so fast a quench leaves.", "photon_energy_ev": [0.1, 0.6, 1.1, 1.6, 2.1, 2.6, 3.1, 3.6], "epsilon_2": [0.0, 3.516, 5.584, 8.189, 10.663, 12.447, 13.23, 13.523]}, "notes_on_the_results": {"remarks": ["Cell 3 gave no response to a field. Its gap in r²SCAN is under 0.25 eV, which is too narrow for a finite field.", "Cell 2's response to a field is kept, but is doubtful. Its gap in r²SCAN is under 0.25 eV on the spectrum's finer mesh, and defect levels often inflate such a cell's ε∞, which here is 14.7.", "Cell 4's response to a field is kept, but is doubtful. Its gap in r²SCAN is under 0.25 eV on the spectrum's finer mesh, and defect levels often inflate such a cell's ε∞, which here is 14.6.", "Where a cell's gap on that mesh is over 0.25 eV, ε∞ is 14.0.", "HSE06's highest filled and lowest empty levels at Γ, which may be a defect's, lie 0.85, 0.64, 0.62, 0.57 eV apart in the cells. It puts the six levels on each side of the gap 0.31 eV further apart, on average, than r²SCAN does.", "The cells' own indices are 4.194, 4.260, 4.278, 3.926, and those cells' mean density is 5.054 g/cm³.", "These cells' mean spectrum absorbs at the index's wavelength (α is about 40,000 cm⁻¹), so that figure is the real part."]}, "run_times": ["melt and quench on a learned NEP in LAMMPS, and an anneal on PET-MAD-S 1.6, 6 runs (97 to 103 atoms): 960 to 1,642 s each on 4 vCPUs (AMD EPYC).", "r²SCAN+rVV10 relaxation in VASP, 6 runs (97 to 103 atoms): 566 to 858 s each on 16 vCPUs (AMD EPYC, Intel Xeon).", "r²SCAN response to a field in VASP, 3 runs (97 to 103 atoms): 2,032 to 3,046 s each on 16 vCPUs (AMD EPYC).", "r²SCAN+rVV10 force constants in VASP, 3 runs (97 to 103 atoms): 485 to 536 s each on 16 vCPUs (AMD EPYC).", "r²SCAN+rVV10 elastic constants in VASP, 6 runs (97 to 103 atoms): 565 to 1,354 s each on 16 vCPUs (AMD EPYC, Intel Xeon).", "HSE06 levels in VASP, 4 runs (97 to 103 atoms): 100 to 177 s each on 16 vCPUs (AMD EPYC, Intel Xeon).", "r²SCAN optical spectrum in VASP, 4 runs (97 to 103 atoms): 397 to 749 s each on 16 vCPUs (AMD EPYC).", "r²SCAN response to a field in VASP, with no result: 67 s on 16 vCPUs (Intel Xeon)."]}